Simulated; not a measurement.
{"formula": "MnCu4Zn3", "space_group": "R-3m", "property": "relaxed structure and formation energy", "method": {"name": "r²SCAN", "program": "dft", "known_error": "On magnetic metals in our tests, it missed measured formation enthalpies by 0.08 eV per atom and volumes by 2% on average. Its competing phases and elements may have used any of our builds. Put on one zero, their energies agreed within 0.13 meV per atom in nine of ten, but about one magnetic run in fifty ended in another state."}, "notes": ["A learned potential took the relaxation's first steps, and DFT finished it. No distortion of lower symmetry was looked for, except any that an order of spins or orbitals brings, so the crystal may be unstable against one.", "The hull is built from a list of measured and predicted phases of these elements, in the same method. Most of those were relaxed by a learned potential and then loosely by DFT, which in a few left the potential's cell as it was.", "In our tests the cohesive energies of 22 transition metals missed by 0.4 eV per atom on average, and a compound carries its elements' errors in proportion.", "The states at the Fermi level are averaged over about 0.1 eV.", "A label such as Cu1 counts that element's sites, in the structure's order.", "The formation energy is relative to antiferromagnetic δ-Mn (lower in r²SCAN than its usual form), fcc Cu and hcp Zn.", "Our list of phases has no other structure of this formula, so none was compared.", "r²SCAN can give a metal moments that are too large, or that the real one lacks, and can choose the wrong order."], "values": {"formation_energy_eV_per_atom": -0.085, "energy_above_hull_meV_per_atom": 22, "cohesive_energy_eV_per_atom": 2.99, "band_gap_eV": 0.0, "states_at_fermi_level_per_eV_per_atom": 0.34, "unenhanced_sommerfeld_coefficient_mJ_per_K2_per_mol_of_atoms": 0.8, "density_g_per_cm3": 8.29, "volume_Å3_per_atom": 12.64, "magnetic_order": "antiferromagnetic", "kind_of_order_is_decided_in_this_method": true, "net_moment_μB_per_formula_unit": 0.0, "dimensions_of_bonding": 3, "is_polar": false, "nearest_neighbours_Å": {"Cu–Zn": 2.49, "Mn–Cu": 2.56}, "neighbours": {"Mn": "8 Cu (6 at 2.56 and 2 at 2.59 Å) and 6 Zn at 2.91 Å", "Cu1": "7 Zn (3 at 2.53, 1 at 2.55 and 3 at 2.57 Å), 1 Mn at 2.59 Å and 6 Cu (3 at 2.89 and 3 at 2.93 Å)", "Cu2": "5 Zn (1 at 2.49, 3 at 2.51 and 1 at 2.54 Å), 3 Mn at 2.56 Å and 6 Cu (3 at 2.93 and 3 at 2.99 Å)", "Zn1": "8 Cu (2 at 2.49 and 6 at 2.53 Å) and 6 Zn at 2.96 Å", "Zn2": "8 Cu at 2.51 to 2.57 Å, 3 Mn at 2.91 Å and 3 Zn at 2.96 Å"}, "lowest_mixture_of_other_formulas": [{"formula": "Cu5Zn8", "space_group": "I-43m", "share_of_atoms": 0.47, "formation_energy_eV_per_atom": -0.126, "structure_is_from": "the Materials Project"}, {"formula": "Cu3Zn", "space_group": "Pm-3m", "share_of_atoms": 0.342, "formation_energy_eV_per_atom": -0.076, "structure_is_by_analogy": true}, {"formula": "Mn2Cu", "space_group": "I4/mmm", "share_of_atoms": 0.188, "formation_energy_eV_per_atom": -0.118, "structure_is_from": "our own calculations"}], "energy_above_that_mixture_meV_per_atom": 22}, "structure": {"cell": {"a": 4.15, "c": 20.347}, "sites": [["Mn", "3a", 0, 0, 0], ["Cu", "6c", 0, 0, 0.1271], ["Cu", "6c", 0, 0, 0.3774], ["Zn", "3b", 0, 0, 0.5], ["Zn", "6c", 0, 0, 0.2523]], "relaxed_in": "r²SCAN", "before_relaxation": {"source": "a calculated one from the Alexandria database", "space_group": "R-3m", "cell": {"a": 4.196, "c": 20.552}, "sites": [["Mn", "3a", 0, 0, 0], ["Cu", "6c", 0, 0, 0.1265], ["Cu", "6c", 0, 0, 0.3763], ["Zn", "3b", 0, 0, 0.5], ["Zn", "6c", 0, 0, 0.2527]]}}, "run_times": {"relaxation_and_ground_state": ["The learned potential PET-OMat, first guess at the structure, which DFT may not use (8 atoms): 8 s on 4 vCPUs (Intel Xeon).", "r²SCAN single point, 4 runs (8 atoms, spin-polarised): from 9 s (108 k-points) to 36 s (864 k-points) on 4 vCPUs (Intel Xeon), summing to 79 s.", "r²SCAN single point, 6 runs (spin-polarised): from 10 s (16 atoms, 256 k-points, light settings) to 53 s (32 atoms, 128 k-points, light settings) on 16 vCPUs, summing to 2.1 min.", "r²SCAN relaxation, 4 runs (spin-polarised): from 6 s (16 atoms, 196 k-points, 4 steps) to 13 s (8 atoms, 392 k-points, 5 steps) on 16 vCPUs, summing to 38 s.", "r²SCAN relaxation, 2 runs (16 atoms, spin-polarised, 4 steps): 77 s (196 k-points) and 4.5 min (432 k-points) on 16 vCPUs.", "r²SCAN single point, 2 runs (16 atoms, 432 k-points, spin-polarised): 2.1 to 2.6 min each on 16 vCPUs (Intel Xeon).", "r²SCAN single point with band energies (16 atoms, 432 k-points, bands at 111 k-points, spin-polarised): 35 s on 16 vCPUs (Intel Xeon).", "Together these used 3.8 vCPU-hours."]}}